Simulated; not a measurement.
{"formula": "RbTiBr3", "space_group": "P-1", "property": "band gap", "method": {"name": "HSE06, without phonons or spin–orbit coupling", "program": "dft", "known_error": "In our tests on 44 magnetic insulators of 3d metals, HSE06 missed the measured gap, mostly an edge of absorption, by 0.7 eV on average, and was usually too wide."}, "notes": ["Those differ slightly, which adds to the error of any difference between the runs, and can by itself fail a check.", "Whether the gap is direct is judged in the zone of the magnetic cell, which is twice as large as the crystal's primitive cell and folds its bands.", "Excitations within a partly filled d shell can absorb light far below this gap.", "The remaining notes are on the crystal's structure and ground state.", "r²SCAN+U+rVV10 can choose the wrong magnetic order, or give one to a crystal that really has none.", "With a U, an order of the d orbitals can distort a crystal far more than it really does."], "structure": {"cell": {"a": 6.451, "b": 7.447, "c": 7.452, "alpha": 60.03, "beta": 84.05, "gamma": 85.25}, "sites": [["Rb", "2i", 0.2453, 0.3397, 0.3326], ["Ti", "1a", 0, 0, 0], ["Ti", "1d", 0.5, 0, 0], ["Br", "2i", 0.222, 0.8349, 0.3359], ["Br", "2i", 0.237, 0.3357, 0.8322], ["Br", "2i", 0.2905, 0.8312, 0.8318]], "relaxed_in": "r²SCAN+U+rVV10 (U = 1.4 eV on Ti)", "starting_structure": "a calculated one from the Materials Project"}, "values": {"band_gap_eV": 2.65, "gap_type": "indirect", "least_direct_gap_eV": 2.72, "sizes_of_the_largest_moments_within_atomic_spheres_μB": {"Ti": 1.55}}, "ground_state": {"method": "r²SCAN+U+rVV10", "program": "dft", "energy_above_hull_meV_per_atom": 0, "band_gap_eV": 2.16, "magnetic_order": "antiferromagnetic"}, "notes_on_the_results": {"notes": ["The remaining notes are on the crystal's structure and ground state.", "The crystal's relaxation began in space group P6_3/mmc with 10 atoms in the primitive cell, and didn't keep that symmetry."]}, "run_times": {"this_property": ["HSE06 single point with band energies (20 atoms, 18 k-points, bands at 9 k-points, spin-polarised): 1.7 min on 32 vCPUs (AMD EPYC).", "PBEsol+U single point, 2 runs (20 atoms, 4 k-points, spin-polarised): 18 to 21 s each on 4 vCPUs (AMD EPYC).", "PBEsol+U search for the lowest filling of the orbitals (20 atoms, 4 k-points, spin-polarised, light settings): 48 s on 4 vCPUs (AMD EPYC).", "HSE06 single point with band energies (20 atoms, 18 k-points, bands at 9 k-points, spin-polarised): 13 min on 32 vCPUs (AMD EPYC).", "Together these used 7.8 vCPU-hours."]}}